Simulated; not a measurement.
{"formula": "Ca4Ta2O9", "space_group": "P2_1/c", "property": "point defect", "of": {"defect": "Ca vacancy", "site": ["Ca", "4e", 0.3773, 0.0183, 0.0715]}, "method": {"name": "r²SCAN supercell at one k-point, searched from several starting structures in PBEsol, corrected for its size, and set against HSE06's band edges", "program": "VASP 6.6.1, with our DFT code for the band edges and the permittivity, and pydefect 0.10.1 for the correction"}, "notes": ["The band edges are HSE06's, by our DFT code, 5.6 eV apart. Aligned by the mean electrostatic potential, HSE06's valence-band top lies 0.74 eV below r²SCAN's, and its conduction-band bottom 0.34 eV above r²SCAN's, whose gap is 4.50 eV with the supercell's settings. These values leave out spin–orbit coupling, which narrows the ground state's gap by 0.05 eV. Unless it is said below, a deep level stays put while those edges move, so its depth changes by that edge's shift.", "Only the nearest neighbours are listed, so longer bonds may be left out.", "The remaining notes are on the crystal's structure and ground state.", "In a wide-gap oxide of Ti, V, Nb, Ta, Mo or W, the gap in r²SCAN is typically 0 to 15% below the measured edge of absorption, by our tests."], "caution": "Some of these results are doubtful; see the notes after them.", "values": {"stable_charges": null, "transition_levels": null, "formation_energy_with_fermi_level_at_valence_band_top_eV": null, "formation_energy_with_fermi_level_in_mid_gap_eV": null}, "structure": {"cell": {"a": 9.807, "b": 5.519, "c": 17.046, "beta": 124.04}, "sites": [["Ca", "2a", 0, 0, 0], ["Ca", "2d", 0.5, 0, 0.5], ["Ca", "4e", 0.0463, 0.0196, 0.395], ["Ca", "4e", 0.2855, 0.5033, 0.7709], ["Ca", "4e", 0.3773, 0.0183, 0.0715], ["Ta", "4e", 0.174, 0.5079, 0.3358], ["Ta", "4e", 0.3322, 0.5105, 0.1641], ["O", "4e", 0.0458, 0.699, 0.7498], ["O", "4e", 0.1226, 0.6154, 0.4238], ["O", "4e", 0.172, 0.1702, 0.5533], ["O", "4e", 0.1979, 0.7039, 0.6293], ["O", "4e", 0.2236, 0.0923, 0.735], ["O", "4e", 0.2638, 0.2103, 0.4038], ["O", "4e", 0.378, 0.6783, 0.3987], ["O", "4e", 0.4434, 0.6183, 0.1069], ["O", "4e", 0.48, 0.2089, 0.2176]], "relaxed_in": "r²SCAN", "starting_structure": "a calculated one from the Materials Project"}, "ground_state": {"method": "r²SCAN", "program": "our DFT code", "energy_above_hull_meV_per_atom": 0, "magnetic_order": "none"}, "notes_on_the_results": {"notes": ["Charges from +4 to −2 were calculated, in a supercell of 120 atoms whose images lie 11.0 Å apart. There, at one mean-value k-point, away from Γ, VASP relaxed 60 defect structures with PBEsol, and then, with r²SCAN, the best at each charge that the defect held. A relaxation stops, often at its first step in the second functional, once it is predicted to gain under 4 meV more in the first or 8 meV in the second, and that gain is counted. One that runs out of steps may have up to 50 meV left. The size correction (after Kumagai and Oba) uses a static permittivity of 19 to 36 by axis. Of three sites it is on the one that is lowest at a charge of −2, by 0.42 and 0.67 eV in PBEsol. Its other charges were started only there, and on another site its levels may differ. Of the five sites that Ca has, only three were calculated.", "The defect's levels aren't settled, since at a charge of +3 a run didn't finish or didn't settle.", "The study goes on without counting those runs of the defect, so none of the numbers below is settled. That leaves no calculated state at a charge of +3, though one there may be stable. It may lie far lower, so any formation energy below may be far too high, and any charge beyond those that were calculated is a guess. As the Fermi level rises through the gap, the defect's charge goes from +2 to −1, then −2. (+2/−1) lies 1.38 eV above the valence-band top and 4.20 eV below the conduction-band bottom. It takes more than one electron at once (negative U), and there the charge +1 lies 0.25 eV higher and 0 lies 0.16 eV higher. (−1/−2) lies 1.59 eV above the valence-band top and 3.99 eV below the conduction-band bottom: its hole traps itself on a single O (one with 2 Ca and 1 Ta neighbours). That comes from the closed shell's own orbital, counted from the band edge, which avoids the self-interaction that spreads such a carrier. This level moves with that edge, so HSE06's shift is no part of its depth.", "At a charge of −2, its 6 nearest O (at first 2.28 to 2.74 Å away) move about 0.2 Å outwards. At a charge of +2, one O atom nearby moves 2.6 Å, into the empty site, and then has 2 O at 1.47 Å. At a charge of −1 the defect has the trapped hole. 73% of its orbital is on one O, with 16% on another O nearby. The first O's bond to Ta, of 1.85 Å, lengthens by 0.17 Å, and its 2 bonds to Ca, of 2.22 to 2.33 Å, lengthen by between 0.07 and 0.15 Å. The O moves 0.18 Å relative to those neighbours.", "Formation energy, not settled: 0.60 eV with the Fermi level in mid-gap (0.46 eV at the valence-band top and −4.98 eV at the conduction-band bottom), under the conditions of growth that favour the defect most, with a chemical potential, counted from the element at 0 K, of −5.67 eV for Ca, in equilibrium with O₂ gas at 1000 K and 1 bar and solid Ca₂Ta₂O₇ (structure by analogy). Under the conditions that favour it least, it costs 4.11 eV more. Where the energy is below zero, the defect would form until it had moved the Fermi level.", "At a charge of +2 the defect can capture an electron from the conduction-band bottom, which frees 3.95 eV. Its luminescence isn't settled, since its levels aren't, so these numbers are only for information. The atoms then move, by 6.1 amu^½ Å in mass-weighted distance, and give 3.58 eV to phonons, so the emission peaks at 0.37 eV. Of that relaxation, 0.31 eV is the correction for the cell's size, mostly for the ions' polarisation beyond it. The motion and its forces are only those within the cell. By the forces that set off that motion, the phonons' mean energy is 36 meV, and so the Huang–Rhys factor is 101. That makes the band 0.84 eV wide at half its height in the cold, and 1.09 eV at 300 K. The two states' parabolas cross 0.01 eV up, which is the classical barrier to capture without light. Any error in HSE06's gap passes into these energies. This capture is at the level (+2/+1), 1.63 eV above the valence-band top and 3.95 eV below the conduction-band bottom. That isn't among the levels above, since the state at a charge of +1 misses being stable by 0.25 eV where it comes nearest. In that state, with one unpaired electron and 67% of the atoms' spin on one O, one O atom nearby moves 2.5 Å, into the empty site, and then has 1 O at 1.36 Å.", "At a charge of +4 at least one starting structure didn't settle, or rearranged the whole cell, and is left out. At a charge of 0 or above, the vacancy's holes can bond the anions around it in many ways. So further starting structures brought those anions together, or moved one towards the empty site. The most promising new structures, if any, were also relaxed in r²SCAN, and count where it finds them clearly lower. A still lower one isn't ruled out."], "on_the_method": {"known_error": "This sort of defect wasn't checked systematically, but donors' levels deeper than 0.1 eV were 0.4 eV from measured ones on average, and anion vacancies' 0.6 eV; formation energies were 0.5 eV off for Schottky and Frenkel pairs, nearly all in halides, and a like calculation of neutral oxygen vacancies was 0.8 eV off."}}, "run_times": {"this_property": ["Our DFT code, r²SCAN single point (60 atoms, 16 k-points): 13 s on 16 vCPUs (AMD EPYC).", "Our DFT code, HSE06 single point with band energies (60 atoms, 8 k-points, bands at 3 k-points): 5.3 min on 32 vCPUs (AMD EPYC).", "Our DFT code, r²SCAN single point with band energies (60 atoms, 30 k-points, bands at 4 k-points): 22 s on 16 vCPUs (AMD EPYC).", "Our DFT code, r²SCAN DFPT Γ-point phonons, permittivity and Born charges with their ground state (60 atoms, 16 k-points, further k-points of its own for the field's response): 6.3 min on 16 vCPUs (AMD EPYC).", "pydefect, finite-size charge corrections, 57 runs: 2 to 3 s each on 4 vCPUs, summing to 2.3 min.", "Its runs, timed or not, include those on the perfect crystal, and any on an element, but not those behind its hull of competing phases."]}}